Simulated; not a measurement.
{"material": "amorphous Zn₀.₉Sr₀.₁O₁ on GaN", "family": "amorphous insulators on GaN and silicon carbide", "design": {"channel": "GaN", "host": "Zn", "guest": "Sr", "share": 0.1, "nitrogen": 0}, "what": "one cell of amorphous Zn₀.₉Sr₀.₁O₁", "formula": "Sr7Zn61O68", "method": "Quenched from the melt with the learned potential PET-MAD, which also gave the vibrations, and relaxed with its cell in r²SCAN (our DFT code). The gap with vibrations is from one snapshot, so its difference from the gap at rest is noisy. A gap is at Γ. It passes over one filled level for every 20 anions, and up to as many empty ones that are spread over fewer than ten atoms. The optical permittivity is from r²SCAN in VASP.", "check_against_measurements": {"summary": "Barriers for holes were compared with 18 photoemission values from three groups, mostly of simple oxides on GaN. A change of insulator within one group's values was 0.63 eV off, against 1.03 eV for predicting no change, but among the metal oxides alone it was hardly better than predicting no change. Barriers for electrons failed the same check (1.6 eV off, no better than no change), and oxynitrides, the interface's own dipole and the other properties are unchecked.", "properties": {"barrier for holes": {"bar": "missed, with an error in a change of 0.63 eV, where 0.5 was allowed and predicting no change gives 1.03", "least_change_taken_as_resolved": "0.65 eV"}}, "failed": {"barrier for electrons": "an error in a change of 1.63 eV, against a bar of 0.50 and 1.60 for predicting no change"}}, "known_limit": "Against 12 measured cases on GaN and SiC, ten of this method's conduction edges were within about 0.8 eV, as often high as low. MgO's was about 3 eV too low, and that of an oxide of Al and Ti 1.5 eV too high. So a change in the barrier for electrons between insulators was no better than predicting none.", "caveats": ["By our own rule, a cell is partly crystallised if its cations' strongest Bragg peak is over half a perfect crystal's. Glassy ones have 0.15 to 0.4 of it, and some lie between.", "The hybrid's gaps of these glasses can miss those of real films by about 2 eV either way. Silica's is 9.9 eV against a measured 8.9 (Afanas'ev and Stesmans, 2000), and MgO's barriers on GaN are 2.3 eV for holes and 0.1 for electrons, against a measured 1.2 and 2.8 (Supardan and colleagues, 2019)."], "quench_ps": 15.3, "partly_crystallised": false, "density_g_cm3": 5.196, "optical_permittivity_zz": 4.055, "gap_ev": {"r2scan": 1.421, "hse06": 2.591, "dielectric_dependent_pbe0": 3.28, "dielectric_dependent_pbe0_with_vibrations": 2.988}, "cations": {"Sr": {"anions_around": 6.286, "median_bond_angstrom": 2.541}, "Zn": {"anions_around": 3.902, "median_bond_angstrom": 1.975}}, "largest_force_left_ev_angstrom": 0.054, "structure_from_learned_potential": {"lattice_angstrom": [[12.217, 0.0, 0.0], [0.0, 12.217, 0.0], [0.0, 0.0, 12.217]], "sites_fractional": [["O", 0.1234, 0.3138, 0.7647], ["O", 0.9641, 0.9233, 0.9625], ["O", 0.4325, 0.1031, 0.4403], ["Zn", 0.3139, 0.0112, 0.8677], ["O", 0.527, 0.6595, 0.4815], ["Zn", 0.4813, 0.4219, 0.2017], ["Zn", 0.048, 0.0538, 0.9648], ["O", 0.3719, 0.315, 0.6244], ["O", 0.5087, 0.6876, 0.7362], ["O", 0.9906, 0.2069, 0.9271], ["Zn", 0.7475, 0.9921, 0.7449], ["Zn", 0.8823, 0.8466, 0.3794], ["Zn", 0.5298, 0.4057, 0.8232], ["O", 0.8996, 0.7324, 0.0806], ["Zn", 0.3383, 0.4745, 0.7355], ["Zn", 0.8377, 0.1139, 0.3957], ["O", 0.0416, 0.5381, 0.7121], ["Sr", 0.7875, 0.2102, 0.8933], ["Zn", 0.5491, 0.1434, 0.8215], ["Zn", 0.1176, 0.4647, 0.4035], ["Sr", 0.7823, 0.8289, 0.9451], ["O", 0.7594, 0.7934, 0.4766], ["Zn", 0.8806, 0.6474, 0.1996], ["O", 0.8187, 0.5844, 0.6038], ["O", 0.548, 0.8393, 0.2953], ["Zn", 0.5272, 0.6453, 0.8958], ["O", 0.6326, 0.3694, 0.2015], ["O", 0.4174, 0.5241, 0.2907], ["Zn", 0.3156, 0.0426, 0.3444], ["O", 0.4459, 0.0764, 0.9227], ["O", 0.8945, 0.9906, 0.3042], ["O", 0.2227, 0.7577, 0.6889], ["Zn", 0.554, 0.6036, 0.3357], ["O", 0.1678, 0.0736, 0.8536], ["Zn", 0.2463, 0.901, 0.121], ["O", 0.8927, 0.6861, 0.3452], ["Zn", 0.9132, 0.6272, 0.7476], ["Zn", 0.8163, 0.0086, 0.1618], ["Zn", 0.3239, 0.3946, 0.005], ["Zn", 0.3956, 0.7965, 0.9981], ["Zn", 0.5521, 0.8399, 0.705], ["Zn", 0.2074, 0.3158, 0.6345], ["Zn", 0.7123, 0.5037, 0.213], ["O", 0.2719, 0.895, 0.9684], ["O", 0.0247, 0.4757, 0.979], ["Sr", 0.3736, 0.4421, 0.4638], ["Zn", 0.9736, 0.6296, 0.9712], ["O", 0.5405, 0.3198, 0.4452], ["O", 0.9413, 0.7738, 0.6949], ["O", 0.2622, 0.9323, 0.447], ["O", 0.8688, 0.4925, 0.1934], ["O", 0.1134, 0.8787, 0.2056], ["O", 0.6873, 0.0963, 0.4611], ["Zn", 0.7542, 0.4427, 0.6662], ["O", 0.9596, 0.4294, 0.4366], ["Zn", 0.6064, 0.37, 0.0209], ["O", 0.0565, 0.0946, 0.1201], ["Sr", 0.414, 0.15, 0.0956], ["O", 0.5231, 0.8868, 0.5558], ["Zn", 0.3947, 0.8158, 0.2605], ["Zn", 0.1773, 0.8363, 0.3493], ["Zn", 0.8992, 0.2996, 0.4983], ["O", 0.6044, 0.5138, 0.9203], ["O", 0.7023, 0.9088, 0.1347], ["Zn", 0.2858, 0.6075, 0.2333], ["O", 0.9724, 0.1654, 0.4843], ["O", 0.237, 0.2561, 0.0398], ["Zn", 0.5373, 0.9397, 0.9085], ["O", 0.602, 0.2787, 0.8781], ["O", 0.6936, 0.5193, 0.3796], ["Zn", 0.7832, 0.6258, 0.448], ["Zn", 0.9683, 0.5299, 0.5636], ["Zn", 0.17, 0.6145, 0.6479], ["O", 0.565, 0.1537, 0.6574], ["O", 0.7667, 0.3761, 0.0078], ["Zn", 0.9023, 0.4205, 0.055], ["Zn", 0.0523, 0.0196, 0.2586], ["O", 0.5819, 0.1295, 0.228], ["Zn", 0.7246, 0.1713, 0.6013], ["O", 0.1248, 0.5552, 0.2719], ["Zn", 0.7104, 0.2326, 0.1965], ["O", 0.2034, 0.1525, 0.5777], ["Zn", 0.6901, 0.3666, 0.4134], ["Zn", 0.5901, 0.9772, 0.2341], ["Zn", 0.919, 0.375, 0.289], ["Zn", 0.5366, 0.3063, 0.6076], ["Zn", 0.1572, 0.2338, 0.9025], ["O", 0.0749, 0.9568, 0.6526], ["O", 0.1923, 0.3482, 0.4719], ["O", 0.3638, 0.661, 0.9094], ["O", 0.374, 0.4044, 0.8569], ["Zn", 0.798, 0.7782, 0.6284], ["O", 0.8097, 0.1525, 0.1046], ["O", 0.4572, 0.3422, 0.0751], ["O", 0.3629, 0.9753, 0.2083], ["O", 0.3255, 0.742, 0.1328], ["O", 0.1, 0.5994, 0.5027], ["O", 0.6662, 0.0272, 0.8761], ["Sr", 0.3551, 0.7663, 0.5308], ["Zn", 0.5635, 0.1794, 0.3768], ["O", 0.839, 0.6344, 0.8832], ["Zn", 0.9536, 0.2136, 0.0848], ["Zn", 0.3572, 0.1783, 0.5499], ["Zn", 0.549, 0.0366, 0.5428], ["Zn", 0.033, 0.8249, 0.5824], ["Zn", 0.0092, 0.4159, 0.8173], ["O", 0.8241, 0.1156, 0.7078], ["Zn", 0.3519, 0.7474, 0.7781], ["O", 0.5578, 0.793, 0.9862], ["Zn", 0.1229, 0.2041, 0.4393], ["O", 0.2548, 0.5108, 0.0908], ["O", 0.0382, 0.8241, 0.4289], ["O", 0.6234, 0.6311, 0.1943], ["O", 0.5866, 0.4467, 0.6717], ["O", 0.425, 0.8946, 0.7918], ["O", 0.1046, 0.7163, 0.9765], ["O", 0.8048, 0.2672, 0.333], ["O", 0.7089, 0.8446, 0.7375], ["O", 0.3221, 0.5589, 0.6163], ["Zn", 0.7608, 0.4952, 0.8937], ["Sr", 0.0237, 0.1369, 0.7032], ["Sr", 0.1079, 0.8538, 0.8258], ["O", 0.176, 0.1294, 0.3082], ["Zn", 0.6191, 0.773, 0.1426], ["Zn", 0.6031, 0.8059, 0.4455], ["O", 0.2926, 0.7268, 0.349], ["Zn", 0.0295, 0.8274, 0.0757], ["Zn", 0.05, 0.6666, 0.3679], ["Zn", 0.5422, 0.5893, 0.6205], ["O", 0.7584, 0.3233, 0.56], ["O", 0.0299, 0.3282, 0.1782], ["O", 0.8481, 0.4054, 0.7879], ["Zn", 0.2388, 0.6451, 0.0076], ["Zn", 0.111, 0.463, 0.1294], ["Zn", 0.1852, 0.9961, 0.5596], ["Zn", 0.1564, 0.213, 0.1682]]}, "structure_after_r2scan": {"lattice_angstrom": [[11.871, 0.088, -0.083], [0.088, 12.482, 0.067], [-0.083, 0.067, 12.271]], "sites_fractional": [["O", 0.1189, 0.3073, 0.7613], ["O", 0.9622, 0.9214, 0.9633], ["O", 0.4322, 0.1063, 0.443], ["Zn", 0.3094, 0.0089, 0.8646], ["O", 0.5294, 0.6657, 0.483], ["Zn", 0.4815, 0.4257, 0.2039], ["Zn", 0.0407, 0.0527, 0.9663], ["O", 0.369, 0.3228, 0.6274], ["O", 0.51, 0.6953, 0.7353], ["O", 0.9862, 0.2061, 0.9312], ["Zn", 0.7475, 0.9983, 0.7468], ["Zn", 0.892, 0.8421, 0.3823], ["Zn", 0.5269, 0.412, 0.8201], ["O", 0.8964, 0.7294, 0.0833], ["Zn", 0.3348, 0.4558, 0.7236], ["Zn", 0.8404, 0.1082, 0.398], ["O", 0.0487, 0.5344, 0.7129], ["Sr", 0.7842, 0.2145, 0.8886], ["Zn", 0.5415, 0.1466, 0.8171], ["Zn", 0.1101, 0.4527, 0.3932], ["Sr", 0.7787, 0.8255, 0.943], ["O", 0.7683, 0.7941, 0.4803], ["Zn", 0.8916, 0.6425, 0.2032], ["O", 0.8281, 0.5767, 0.6029], ["O", 0.5485, 0.8403, 0.302], ["Zn", 0.5293, 0.6495, 0.8936], ["O", 0.6363, 0.3737, 0.2242], ["O", 0.4173, 0.5256, 0.293], ["Zn", 0.3223, 0.0431, 0.3435], ["O", 0.4417, 0.077, 0.9189], ["O", 0.8939, 0.9862, 0.3056], ["O", 0.216, 0.7529, 0.6797], ["Zn", 0.5535, 0.6058, 0.3409], ["O", 0.1618, 0.0745, 0.8565], ["Zn", 0.2536, 0.9034, 0.1244], ["O", 0.8997, 0.6844, 0.347], ["Zn", 0.9145, 0.627, 0.7417], ["Zn", 0.7997, 0.0119, 0.1693], ["Zn", 0.3213, 0.396, 0.0044], ["Zn", 0.3971, 0.7962, 0.999], ["Zn", 0.554, 0.8438, 0.7072], ["Zn", 0.2, 0.307, 0.6291], ["Zn", 0.7095, 0.5115, 0.2139], ["O", 0.2722, 0.8976, 0.972], ["O", 0.0249, 0.476, 0.9787], ["Sr", 0.3618, 0.4413, 0.4598], ["Zn", 0.9723, 0.6288, 0.9714], ["O", 0.5325, 0.3225, 0.4431], ["O", 0.9531, 0.7711, 0.6979], ["O", 0.2643, 0.9337, 0.442], ["O", 0.8684, 0.4924, 0.1905], ["O", 0.1141, 0.8823, 0.2039], ["O", 0.6881, 0.0987, 0.4637], ["Zn", 0.7559, 0.4437, 0.6603], ["O", 0.9526, 0.4241, 0.4355], ["Zn", 0.6036, 0.3718, 0.0143], ["O", 0.0569, 0.0962, 0.1188], ["Sr", 0.4166, 0.1568, 0.0877], ["O", 0.5265, 0.8885, 0.5573], ["Zn", 0.3987, 0.802, 0.265], ["Zn", 0.1752, 0.841, 0.3478], ["Zn", 0.8927, 0.2936, 0.4923], ["O", 0.602, 0.5155, 0.9186], ["O", 0.6837, 0.9185, 0.1323], ["Zn", 0.2835, 0.6078, 0.2327], ["O", 0.9738, 0.1617, 0.4877], ["O", 0.2361, 0.2597, 0.0393], ["Zn", 0.5349, 0.9422, 0.9088], ["O", 0.5933, 0.2804, 0.8732], ["O", 0.6975, 0.5247, 0.3816], ["Zn", 0.7891, 0.6274, 0.4529], ["Zn", 0.9772, 0.5164, 0.5644], ["Zn", 0.1795, 0.6054, 0.6467], ["O", 0.5471, 0.1581, 0.651], ["O", 0.7636, 0.3748, 0.0072], ["Zn", 0.9024, 0.4184, 0.0554], ["Zn", 0.0506, 0.021, 0.2545], ["O", 0.5764, 0.1331, 0.2306], ["Zn", 0.7192, 0.1752, 0.6002], ["O", 0.1229, 0.5501, 0.2695], ["Zn", 0.7051, 0.2351, 0.1999], ["O", 0.2143, 0.1494, 0.5806], ["Zn", 0.6828, 0.3724, 0.4027], ["Zn", 0.5586, 0.9802, 0.2294], ["Zn", 0.9132, 0.3728, 0.2863], ["Zn", 0.5417, 0.317, 0.6037], ["Zn", 0.1529, 0.2308, 0.9029], ["O", 0.0857, 0.9548, 0.6549], ["O", 0.1867, 0.3391, 0.4674], ["O", 0.3619, 0.6687, 0.9073], ["O", 0.3676, 0.4079, 0.8581], ["Zn", 0.8113, 0.7958, 0.6293], ["O", 0.8012, 0.1521, 0.1076], ["O", 0.4613, 0.3457, 0.0787], ["O", 0.3768, 0.9787, 0.2072], ["O", 0.3287, 0.7428, 0.1348], ["O", 0.1145, 0.5775, 0.5008], ["O", 0.6614, 0.0328, 0.8719], ["Sr", 0.3571, 0.7698, 0.5276], ["Zn", 0.5585, 0.1851, 0.3763], ["O", 0.8384, 0.6336, 0.8779], ["Zn", 0.947, 0.2117, 0.0869], ["Zn", 0.3763, 0.1766, 0.5704], ["Zn", 0.5538, 0.0327, 0.5343], ["Zn", 0.0671, 0.8138, 0.596], ["Zn", 0.0109, 0.4153, 0.8159], ["O", 0.8212, 0.121, 0.7081], ["Zn", 0.351, 0.751, 0.774], ["O", 0.5616, 0.795, 0.9798], ["Zn", 0.1275, 0.1956, 0.4385], ["O", 0.2581, 0.5117, 0.0917], ["O", 0.0474, 0.812, 0.4408], ["O", 0.6185, 0.6375, 0.1957], ["O", 0.5846, 0.452, 0.6719], ["O", 0.4181, 0.8977, 0.7877], ["O", 0.1034, 0.7162, 0.9796], ["O", 0.808, 0.2616, 0.3349], ["O", 0.7157, 0.853, 0.7384], ["O", 0.3412, 0.5606, 0.6166], ["Zn", 0.762, 0.496, 0.8903], ["Sr", 0.0258, 0.1306, 0.6997], ["Sr", 0.1064, 0.8541, 0.8324], ["O", 0.1776, 0.1274, 0.3053], ["Zn", 0.6265, 0.7784, 0.1517], ["Zn", 0.6079, 0.8056, 0.4499], ["O", 0.2864, 0.724, 0.3494], ["Zn", 0.0273, 0.8243, 0.0776], ["Zn", 0.0615, 0.6618, 0.3781], ["Zn", 0.5243, 0.5909, 0.6225], ["O", 0.749, 0.324, 0.5576], ["O", 0.0278, 0.3278, 0.176], ["O", 0.8459, 0.4041, 0.7881], ["Zn", 0.2411, 0.6424, 0.0068], ["Zn", 0.1112, 0.4616, 0.1285], ["Zn", 0.1935, 0.9977, 0.5588], ["Zn", 0.1563, 0.2127, 0.1672]]}, "run_times": ["r²SCAN and HSE06 on the channel's crystal in our DFT code (4 atoms): 11 s on 16 vCPUs (Intel Xeon).", "melt, quench and vibrations of the glass with PET-MAD, 6 runs (136 atoms): 1,407 to 2,092 s each on 4 vCPUs (AMD EPYC, Intel Xeon).", "r²SCAN relaxation of the glass in our DFT code, 6 runs (136 atoms): 354 to 804 s each on 16 vCPUs (Intel Xeon).", "levels of the glass in our DFT code, once with HSE06 and twice with dielectric-dependent PBE0, 6 runs (136 atoms): 603 to 1,411 s each on 16 vCPUs (Intel Xeon).", "melt and quench of the insulator on the channel with PET-MAD, 10 runs (319 atoms): 986 to 1,556 s each on 16 vCPUs (AMD EPYC, Intel Xeon).", "r²SCAN relaxation of the stack in our DFT code, 10 runs (409 atoms): 447 to 1,388 s each on 16 vCPUs (Intel Xeon)."]}